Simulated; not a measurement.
{"formula": "Ag2Au3Sn", "space_group": "Cmmm", "property": "optical response and colour of a metal", "method": {"name": "r²SCAN", "program": "dft", "known_error": "In our tests on 21 metals, its reflectance near 633 nm missed the measured one by 4 percentage points in the median, but by 19 to 28 in copper, TiN and AuAl₂, and in an earlier test by 38 in VN."}, "notes": ["The spectrum is that of independent particles, without local fields or spin–orbit coupling. The free electrons' damping isn't calculated, but taken as 0.1 eV. The transitions between bands are smeared by 0.1 eV, and their lifetimes, which would smooth peaks and dips, are left out.", "A reflectance is a flat surface's at normal incidence, and the colour is that of its mirror reflection in daylight. They and ε are means over polarisations. The film is free-standing and has that mean ε, and the sunlight is AM1.5G. The sphere is far smaller than the wavelength, and a value for a range is a mean over photon energy.", "r²SCAN puts the filled d bands of Ag and Au too high, so any transitions from them begin too low, in a true metal by some tenths of an eV.", "The lowest plasmon is taken as the first energy at which ε₁ rises through zero with an ε₂ under 2, or under 5 if that zero is sharp."], "structure": {"cell": {"a": 4.291, "b": 12.927, "c": 3.981}, "sites": [["Ag", "4i", 0, 0.3301, 0], ["Au", "2c", 0.5, 0, 0.5], ["Au", "4j", 0, 0.1701, 0.5], ["Sn", "2a", 0, 0, 0]], "relaxed_in": "r²SCAN", "starting_structure": "a calculated one from the Alexandria database"}, "values": {"unscreened_plasma_energy_of_free_electrons_eV": 7.1, "least_unscreened_plasma_energy_over_polarisations_eV": 6.4, "polarisation_of_plasmon_and_onset": "along a", "lowest_plasmon_eV": null, "interband_onset_eV": null, "reflectance_percent": {"450 nm": 65, "550 nm": 75, "633 nm": 74, "650 nm": 75}, "permittivity_at_633_nm": {"ε1": -16, "ε2": 15}, "interband_ε2": {"0.5 eV": 103, "0.75 eV": 62, "1 eV": 39, "1.25 eV": 22, "1.5 eV": 17, "2 eV": 14, "3 eV": 7.0, "5 eV": 4.7}, "plasmonic_quality_−ε1/ε2_at_633_nm": 1.1, "colour_CIELAB": {"L*": 89, "a*": -4, "b*": 7, "C*": 8}, "sunlight_absorbed_by_an_opaque_piece_percent": 22, "daylight_through_a_10_nm_film_percent": 27, "width_of_hyperbolic_range_eV": 0.0, "absorption_of_a_small_sphere_in_water_um2_per_um3": {"400 to 700 nm": 20, "700 to 1350 nm": 2.6}, "mean_interband_ε2_from_800_to_2500_nm": 45}, "ground_state": {"method": "r²SCAN", "program": "dft", "energy_above_hull_meV_per_atom": 59, "magnetic_order": "none"}, "notes_on_the_results": {"notes": ["The free electrons' plasma energy is 7.10 eV (7.5 along a, 6.4 along b and 7.4 along c). The plasmon is given for light polarised along a, where the crystal conducts best. That polarisation's ε₁ first rises through zero at 8.74 eV, but with an ε₂ of 2.5 that is too damped to count as a plasmon. With such a loss a zero counts only if its width is under a fifth of its energy, and this one's width is 8.43 eV. That polarisation has no plasmon up to 23 eV.", "For light polarised along a, the ε₂ of the transitions between bands is already over 1 at 0.3 eV, the lowest energy that is looked at, so no onset is given.", "The absorption of a small sphere of it in water has no strong, clear peak between 0.5 and 5 eV, but rises to 89 μm² per μm³ by 5 eV. The sphere's plasmon needs ε₁ near −3.5 and a small ε₂."]}, "run_times": {"this_property": ["r²SCAN single point with independent-particle optics (6 atoms, 576 k-points, 288-point k-mesh for the optics, 89 bands, k·p interpolation between the k-points): 56 s on 4 vCPUs (AMD EPYC)."]}}